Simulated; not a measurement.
{"formula": "AgBr", "space_group": "Fm-3m", "property": "relaxed structure and ground state", "method": {"name": "PBE", "program": "VASP 6.6.1", "in_general": "The crystal is relaxed with density functional theory in VASP, a plane-wave PAW code, using PBE, a GGA functional, with spin. DFT starts from a learned potential's guess (PET-MAD or PET-OMat) where that lies near the starting structure, and from the starting structure too where the guess goes far. A few collinear magnetic orders are tried wherever a moment survives, and the relaxation keeps the starting symmetry unless such an order lowers it. All this is at 0 K, for perfectly ordered crystals, without zero-point energy, spin–orbit coupling, a Hubbard U or long-range dispersion forces. VASP gives the energies, forces and stresses, and our own optimiser moves the atoms and the cell, with the stress corrected for the finite cutoff."}, "structure": {"cell": {"a": 5.84}, "sites": [["Ag", "4a", 0, 0, 0], ["Br", "4b", 0.5, 0.5, 0.5]], "relaxed_in": "PBE", "starting_structure": "a measured one from the Crystallography Open Database", "before_relaxation": {"space_group": "Fm-3m", "cell": {"a": 5.772}, "sites": [["Ag", "4a", 0, 0, 0], ["Br", "4b", 0.5, 0.5, 0.5]]}}, "values": {"volume_Å3_per_atom": 24.9, "density_g_per_cm3": 6.26, "formation_energy_eV_per_atom": -0.316, "band_gap_eV": 0.68, "least_direct_gap_eV": 2.43, "magnetic_order": "none"}, "measured": ["Measured at an unlisted temperature: a = 5.772 Å (Hull and Keen, Physical Review B, 1999; COD 9011682). The relaxed volume is 3.6% larger."], "notes_on_the_results": {"notes": ["Relaxed AgBr: space group Fm-3m, 2 atoms in the primitive cell, 24.90 Å³ per atom, 6.26 g/cm³", "Neighbours: Ag has 6 Br at 2.92 Å [AgBr₆ octahedron]. Br has 6 Ag at 2.92 Å.", "Formation energy: −0.316 eV per atom, from fcc Ag (space group Fm-3m) and solid Br₂ (space group Cmce).", "Magnetism: no moments. No lower state came from starting with parallel or opposed spins.", "Band gap (PBE): 0.68 eV, indirect, from L to Γ. The least direct gap is 2.43 eV, at Γ."]}, "run_times": {"this_calculation": ["VASP, PBE single point, 5 runs: from 8 s (2 atoms, 7×7×7 k-mesh) to 18 s (4 atoms, 108 k-points, spin-polarised, light settings) on 16 vCPUs (AMD EPYC), summing to 56 s.", "The learned potential PET-OMat, finite-difference Hessian to precondition DFT's relaxation (2 atoms): 10 s on 4 vCPUs (AMD EPYC).", "VASP, PBE relaxation (2 atoms, 6×6×6 k-mesh, 2 steps): 13 s on 16 vCPUs (AMD EPYC).", "VASP, PBE single point with band energies (2 atoms, 7×7×7 k-mesh, bands at 109 k-points): 14 s on 16 vCPUs (AMD EPYC).", "Together these used 23 vCPU-minutes."]}}